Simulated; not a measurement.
{"formula": "MoSeI", "space_group": "F-43m", "property": "electric field gradients and quadrupole couplings", "method": {"name": "r²SCAN", "program": "dft", "known_error": "In our tests on 74 crystals, 83 quadrupole couplings of various elements lay typically 10% from the measured ones, and within 25% four times in five, though small ones can be far off."}, "notes": ["The gradients are for atoms at rest. Vzz is the tensor's principal value of largest size. A coupling is the size of eQVzz/h, for the isotope's tabulated quadrupole moment Q (Stone, IAEA, INDC(NDS)-0833, 2021).", "Spin–orbit coupling is left out, which can move the gradients at and beside I. In our tests it moved some heavy elements' by next to nothing, and Bi's in Bi₂Se₃ by over half.", "The remaining notes are on the crystal's structure and ground state.", "The gap in r²SCAN is typically 20 to 30% too narrow, by our tests."], "values": {"sites": {"Mo": {"Vzz_1e21_V_per_m2": 0.82, "asymmetry": 0.0, "isotope": "95Mo", "quadrupole_coupling_size_MHz": 0.434, "highest_NQR_line_MHz": 0.13}, "Se": {"Vzz_1e21_V_per_m2": -6.99, "asymmetry": 0.0}, "I": {"Vzz_1e21_V_per_m2": -27.8, "asymmetry": 0.0, "Vzz_axis": "along ⟨111⟩", "isotope": "127I", "quadrupole_coupling_size_MHz": 463, "highest_NQR_line_MHz": 139}}}, "structure": {"cell": {"a": 10.616}, "sites": [["Mo", "16e", 0.0945, 0.0945, 0.0945], ["Se", "16e", 0.8678, 0.8678, 0.8678], ["I", "16e", 0.3724, 0.3724, 0.3724]], "relaxed_in": "r²SCAN", "starting_structure": "a calculated one from the Open Quantum Materials Database"}, "ground_state": {"method": "r²SCAN", "program": "dft", "energy_above_hull_meV_per_atom": 19, "magnetic_order": "none"}, "notes_on_the_results": {"notes": ["Among the atoms of I, Vzz lies along 4 different directions.", "By Löwdin's projections, I's p orbital along the axis of Vzz holds 1.83 electrons, and the two across it 1.67 each on average. These counts move charge from anions to cations, so they compare only between sites with like neighbours, and to about 0.03 electron. In our tests an imbalance of under 0.2 electron followed the gradient poorly."]}, "run_times": {"this_property": ["r²SCAN single point with electric field gradients (12 atoms, 5×5×5 k-mesh): 16 s on 4 vCPUs (Intel Xeon).", "r²SCAN single point (12 atoms, 5×5×5 k-mesh): 22 s on 4 vCPUs (Intel Xeon).", "Together these used 2.5 vCPU-minutes."]}}